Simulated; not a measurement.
{"step": "MoO2(NH3)* → MoO(NH3)* + O*", "face": "β-Mo₂N(001)", "about": "Part of a network of reactions for the thermal atomic layer deposition of Mo2N on itself. The slab was cut from the crystal at rev-vdW-DF2's lattice (a = 4.244, c = 7.987 Å), and is 10.3 Å thick, with its lowest 67% of atoms held and Mo and N outermost. In rev-vdW-DF2 it had the lowest surface energy of 12 endings with the film's own formula, of 8 low-index faces that aren't polar, each in its smallest cell. In rev-vdW-DF2's tests of this slab with Cl, CO and an adatom, a finer k-mesh than the energies' moved an energy of adsorption by up to 0.03 eV (1.3%), a wider cell (where the site was the same) by 0.01 eV (0.4%), and more held layers by 0.01 eV (0.6%), where the percentages are of those energies' mean size. In rev-vdW-DF2 3.5% of the bulk crystal's phonon modes are imaginary, down to 125i cm⁻¹, so it may distort, though this slab didn't. By that functional's static energies this ending would take up more N wherever the film is stable, so a lone fragment here binds to a face that would probably be partly covered. Vibrations are taken on a rigid slab, so by the reduced mass the stretch of a bond to one of its N, other than H's, can be a quarter or more too low. The film is taken to be this form of the crystal, though it may grow in another, or be amorphous.", "method": "Plane-wave PAW DFT in our DFT code. rev-vdW-DF2 made the structures and vibrations, from starts that learned potentials proposed, and r²SCAN+rVV10, optB88-vdW and RPBE are single points on those structures. optB88-vdW is close kin to rev-vdW-DF2, so their agreement shows little, and RPBE has no dispersion, so it binds large fragments too weakly. A star marks what is adsorbed. Each fragment is alone in its cell on a clean face, where a film that grows is crowded and rough. Energies are electronic, with no zero-point energy unless they say so. The slab is Mo72N36, with its lowest 72 atoms held, in a cell of 1.08 nm² by 27.5 Å, with a dipole correction. Its k-mesh is 2×2 shifted for structures and 3×3 shifted for energies, which are extrapolated from a Gaussian smearing of 0.2 eV. Each energy had a search for lower electronic states. rev-vdW-DF2's also tested for a magnet, and the other methods have spin only where it found one. Wavenumbers are with the slab held still, so by the reduced mass the stretch of a bond to one of its atoms is too low, by up to about half where that atom is much the lighter. Reactants and products are each at their lowest found, and apart, from runs that aren't among those timed here. Atoms count as bonded within 1.22 times the sum of their covalent radii plus 0.1 Å, and hollows of different stacking aren't told apart.", "search": "The learned potential PET-MAD began 18 scans and 40 guesses with the bonds half made, and refined the lowest, which it also tried at 24 other places. Another learned potential climbed from 32 copies of the lowest tops. DFT tried 2 of the lowest paths, and a lower one may exist. Moves between sites and conformers are taken to be faster than the step. One calculator jumped between all these structures, which is the likely cause of any warning on its trajectory's energy.", "known_errors": ["Against 15 barriers of small molecules on Ru, Rh, Ir and NiAl, derived from measurements (three are those of functionals that match molecular beams, one of them RPBE), the mean absolute error was 0.41 eV (46% of the mean size) in rev-vdW-DF2, 0.50 (55%) in r²SCAN+rVV10, 0.35 (39%) in optB88-vdW and 0.16 (18%) in RPBE. On average rev-vdW-DF2 put the 7 from the gas 0.56 eV (77%) too low, the 5 splittings on the surface 0.29 eV (31%) too low and the 3 recombinations 0.28 eV (22%) too high. In rev-vdW-DF2, 29 differences between them of over 0.2 eV (0.87 on average) were 58% off, and 86% had the right sign. So rev-vdW-DF2 missed our pass mark (0.2 eV and 25%, with differences under 50% off and 85% right in sign). RPBE met it. Trends between faces are barely tested. No measured case had a halogen, a precursor or a large ligand, or was on Mo or a silicide.", "In all 26 whole reactions that were checked against tabulated enthalpies (of metal halides, carbonyls and RuO₄), all four methods put the way from the gaseous precursor to the film too far uphill, by a mean 1.6 to 1.9 eV a molecule (47% to 57% of the mean size). Their spread doesn't show this error, and how it's shared among the steps is unknown.", "A random 162 steps were searched again on PET-MAD alone, about three times as hard and from another seed. In rev-vdW-DF2 its top was over 0.1 eV lower (about 14% of a typical barrier) in 24, and that much higher in 11. Only 10 of the lower ones were converged saddles that lead to the products, and those were at most 0.5 eV lower.", "As a test of the program alone, VASP made r²SCAN+rVV10 single points on the same structures for 1099 steps of smaller fragments without spin. Its barriers differed from our DFT code's by a mean 0.004 eV (0.6% of their mean size), and by at most 0.03."], "outcome": "The top is a saddle that was converged on DFT's forces, with a negative curvature along its mode. DFT relaxations from its two sides gave the structures before and after it. Those could stop at 0.05 eV/Å, so either may be a shelf and no true minimum.", "top_above_the_reactants_eV": {"rev-vdW-DF2": 1.47, "r²SCAN+rVV10": 1.56, "optB88-vdW": 1.43, "RPBE": 1.45, "range": "0.13 eV, 9% of their mean size (0.13 eV without RPBE)"}, "reaction_energy_eV": {"rev-vdW-DF2": 1.2, "r²SCAN+rVV10": 1.35, "optB88-vdW": 1.14, "RPBE": 1.36, "range": "0.22 eV, 17% of their mean size (0.21 eV without RPBE)", "signs": "agree"}, "rates": {"about": "By transition-state theory, at kT/h over the highest in free energy of the top and the two sides, with no tunnelling, diffusion or count of equivalent paths. Where two fragments meet, a constant is per site, and is to be multiplied by both coverages. The adsorbate's atoms vibrate harmonically on a rigid slab, with imaginary modes and those under 50 cm⁻¹ raised to that, which understates the entropy of what is loosely bound.", "°C": [200, 300, 400], "forward": {"rev-vdW-DF2_zero_point_change_to_the_top_eV": -0.03, "rev-vdW-DF2_prefactor_over_the_top_at_300_°C_per_s": "1.8e+12", "log10_rate_constant_per_s": {"rev-vdW-DF2": [-3.1, -0.4, 1.5], "r²SCAN+rVV10": [-4.1, -1.2, 0.8], "optB88-vdW": [-2.7, -0.1, 1.8], "RPBE": [-2.8, -0.2, 1.7], "range": [1.4, 1.1, 1.0], "range_without_RPBE": [1.4, 1.1, 1.0]}}, "backward": {"rev-vdW-DF2_zero_point_change_to_the_top_eV": 0.0, "rev-vdW-DF2_prefactor_over_the_top_at_300_°C_per_s": "3.4e+12", "log10_rate_constant_per_s": {"rev-vdW-DF2": [9.7, 10.2, 10.5], "r²SCAN+rVV10": [10.2, 10.6, 10.9], "optB88-vdW": [9.5, 10.0, 10.4], "RPBE": [11.6, 11.8, 11.9], "range": [2.1, 1.8, 1.5], "range_without_RPBE": [0.7, 0.6, 0.5]}}}, "in_rev-vdW-DF2": {"apart": {"MoO2(NH3)*": "Mo to 4 Mo; O to 1 Mo (×2)", "MoO(NH3)*": "Mo to 4 Mo; O to 1 Mo", "O*": "O to 3 Mo"}, "along_the_path": {"before": {"eV_against_the_top_on_the_structures_mesh": -1.46, "parting_Mo1–O7_Å": 1.9, "bonded": "Mo to 4 Mo; O to 1 Mo (×2)"}, "top": {"eV_against_the_top_on_the_structures_mesh": 0.0, "parting_Mo1–O7_Å": 3.06, "bonded": "Mo to 4 Mo; O to 1 Mo (×2)"}, "after": {"eV_against_the_top_on_the_structures_mesh": -0.36, "parting_Mo1–O7_Å": 3.66, "bonded": "Mo to 4 Mo; O to 1 Mo; O to 2 Mo"}}, "at_the_top": {"bonds_to_the_slab_Å": {"Mo1–Mo(s)": [2.63, 2.65, 2.79, 2.82], "O6–Mo(s)": [2.04], "O7–Mo(s)": [1.8]}, "own_bonds_Å": {"Mo1–N2": 2.24, "N2–H3": 1.05, "N2–H4": 1.02, "N2–H5": 1.02, "Mo1–O6": 1.79}, "bader_charge_e": -1.02, "bader_charges_e": {"Mo1": 0.8, "N2": -1.12, "H3": 0.47, "H4": 0.38, "H5": 0.38, "O6": -0.94, "O7": -0.98}, "work_function_eV": {"clean": 4.15, "with_it": 3.28}, "d_band_centre_of_the_bonded_atoms_when_clean_eV": -0.3, "largest_move_of_a_slab_atom_Å": 0.24, "wavenumbers_cm-1": "106i 33 126 128 160 175 218 260 274 364 416 568 624 681 732 1171 1559 1592 2993 3385 3452", "structure_Å": "Mo1 0.00 0.00 1.57; N2 0.88 0.85 3.45; H3 1.56 1.51 3.01; H4 0.23 1.38 4.03; H5 1.38 0.19 4.04; O6 -1.28 -1.25 1.71; O7 2.18 2.14 1.48; Mo(s) 1.58 1.57 -0.12; Mo(s) -1.50 -1.47 -0.31; Mo(s) 1.44 -1.32 -0.20; Mo(s) -1.31 1.46 -0.20"}}, "run_times": ["a search for a fragment's poses with the learned potential PET-MAD (115 atoms): 896 s on 16 vCPUs (Intel Xeon).", "a search for a step's saddles with the learned potential PET-MAD (115 atoms): 822 s on 16 vCPUs (AMD EPYC).", "rev-vdW-DF2 search for a saddle and its ends in our DFT code, with the learned potential PET-MAD choosing the steps, 2 runs (115 atoms): 473 to 1,007 s each on 16 vCPUs (AMD EPYC).", "rev-vdW-DF2 relaxation of a slab in our DFT code (108 atoms): 56 s on 16 vCPUs (AMD EPYC).", "rev-vdW-DF2 single point on a slab in our DFT code, with a search for lower electronic states, 3 runs (108 to 115 atoms): 31 to 1,487 s each on 16 vCPUs (AMD EPYC, Intel Xeon).", "r²SCAN+rVV10 single point on a slab in our DFT code, with a search for lower electronic states, 2 runs (108 to 115 atoms): 227 to 384 s each on 16 vCPUs (AMD EPYC, Intel Xeon).", "optB88-vdW single point on a slab in our DFT code, with a search for lower electronic states, 2 runs (108 to 115 atoms): 95 to 387 s each on 16 vCPUs (Intel Xeon).", "RPBE single point on a slab in our DFT code, with a search for lower electronic states, 2 runs (108 to 115 atoms): 69 to 122 s each on 16 vCPUs (AMD EPYC, Intel Xeon).", "searches for saddles and their ends with a learned potential, and not DFT (115 atoms): 33 s on one shared H100.", "rev-vdW-DF2 force constants of an adsorbate by finite differences in our DFT code, 2 runs (115 atoms): 335 to 519 s each on 16 vCPUs (AMD EPYC)."]}